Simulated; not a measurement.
{"material": "Fm-3m Mg₂Ge(110) on R-3c InF₃(01-12)", "family": "junctions of semiconductors and insulators", "design": {"substrate": "InF3", "film": "Mg2Ge", "fit": 1}, "method": "One abrupt interface between two stoichiometric slabs in vacuum, at 0 K, with the film strained to the substrate. Indices are on the axes of each space group's standard setting. Each crystal was relaxed beforehand in r²SCAN+rVV10 in VASP. The learned potential PET-MAD ranked its faces and endings, and with D3 chose the arrangement, and but for magnetic metals and some other magnets set the film's thinning and inner displacements and each slab's far face, which DFT holds as they are. r²SCAN+rVV10 in our DFT code (PAW, 480 eV, dipole correction) relaxed up to 6 Å on each side of the interface, and the same atoms of each slab alone, for up to three pairs of endings. The values are those of the pair with the highest work of separation less the cost of its two cuts, which is the potential's less what the bare slabs gain in DFT. Band edges are those of the unstrained bulk crystals in HSE06, plus any spin–orbit shift from r²SCAN in VASP, lined up by the atoms' potentials in each slab's middle, and followed to the interface along any field there.", "check_against_measurements": {"summary": "The valence offsets were compared with published measurements on 103 pairs, whatever face was measured, and the conduction offsets on 40, many of them derived from measured gaps. They were 0.91 and 0.93 eV off (root mean square). Half of the valence offsets were within 0.38 eV, but 19 missed by over 1 eV, and the worst by 3.9 eV. Sorted afterwards, those with a face that is said to be made neutral by a partly filled plane, or with a warning of a field, did no better than predicting no change, and those with a gap of over 6 eV were about 1.2 eV off. The work and the dipole are unchecked. About a fifth of the library was added after this comparison: most of its magnets, ordered alloys and semimetals, every crystal of over 24 atoms, and those with Pr, Nd or a noble gas.", "properties": {"valence offset": {"bar": "missed, with a mean error in a change of 0.92 eV, against a bar of 0.35 and 1.76 for predicting no change", "least_change_taken_as_resolved": "0.95 eV"}, "conduction offset": {"bar": "missed, with a mean error in a change of 0.70 eV, against a bar of 0.35 and 1.42 for predicting no change", "least_change_taken_as_resolved": "0.95 eV"}}}, "known_limit": "Our DFT code often warns that a k-mesh, which is shifted off Γ, lacks the crystal's symmetry. For 107 bulk crystals with that warning, the HSE06 gaps were within 0.1 eV of VASP's. Its effect on the slabs is untested.", "warnings": ["Nothing tests how far the two crystals would react in time, or whether this interface could be grown. Other faces, endings or oxygen contents can give very different values."], "caution": "Some of these results are doubtful; see the notes after them.", "substrate": {"formula": "InF3", "space_group": "R-3c", "lattice_lengths_A": [5.083, 5.083, 14.821], "face": "(01-12)", "cells_in_the_ending": 1, "outer_planes_before_relaxing": "F, F₂ at 1.3 Å, In₂ at 1.9 Å, F₂ at 2.5 Å (the cut goes through a plane of F₂, and leaves it partly filled, with F)", "on_the_relaxed_bare_face": "each element's outermost atom lies at a depth of 0.0 Å for F and 1.6 Å for In", "hse06_gap_eV": 6.44, "r2scan_rvv10_gap_without_spin_orbit_coupling_eV": 5.04, "spin_orbit_coupling_included": true, "bare_ionisation_energy_eV": 11.19, "bare_electron_affinity_eV": 4.75}, "film": {"formula": "Mg2Ge", "space_group": "Fm-3m", "lattice_lengths_A": [6.343, 6.343, 6.343], "face": "(110)", "cells_in_the_ending": 1, "outer_planes_before_relaxing": "Mg₂Ge, Mg₂Ge at 2.2 Å", "on_the_relaxed_bare_face": "each element's outermost atom lies at a depth of 0.0 Å for Ge and 0.1 Å for Mg", "note": "The lattice lengths are the unstrained crystal's, and the bare levels the strained film's.", "hse06_gap_eV": 0.42, "r2scan_rvv10_gap_without_spin_orbit_coupling_eV": 0.39, "spin_orbit_coupling_included": true, "bare_ionisation_energy_eV": 4.15, "bare_electron_affinity_eV": 3.72}, "fit": "4 cells of Mg₂Ge(110) on 4 of InF₃(01-12), with [1-1-2] along [20-2-1], in 116.8 Å² and 280 atoms; the film is strained by +4.9% and −2.1% in the plane and −0.4% along its normal", "values": {"valence_offset_eV": 6.18, "conduction_offset_eV": 0.16, "work_of_separation_J_per_m2": 1.99, "shortest_distance_across_A": 1.91, "interface_dipole_eV": -0.86, "alignment": "staggered (type II), with the lower conduction edge in InF₃ and the higher valence edge in Mg₂Ge"}, "standard_errors": {"valence_offset_eV": 0.2, "conduction_offset_eV": 0.2, "interface_dipole_eV": 0.2}, "definitions": {"valence_offset_eV": "The film's valence edge less the substrate's.", "conduction_offset_eV": "The film's conduction edge less the substrate's.", "work_of_separation_J_per_m2": "The energy to part the interface into two relaxed slabs, with the film still strained.", "shortest_distance_across_A": "The shortest distance between an atom of the substrate and one of the film.", "interface_dipole_eV": "How far joining raises the film's levels against the substrate's, from where a common vacuum level puts them.", "standard_errors": "Rough allowances for tied endings, a field in a slab, charge in r²SCAN's bands or a semimetal's gap on the k-mesh. They aren't statistical, and leave out the method's own error."}, "search": ["the learned potential PET-MAD, with D3's dispersion, relaxed 32 placings, and has a work of separation of 2.25 J/m² for this one", "InF₃ ends, before relaxing and in one cell of its face, in F, F₂ at 1.3 Å, In₂ at 1.9 Å, F₂ at 2.5 Å (the cut goes through a plane of F₂, and leaves it partly filled, with F)", "Mg₂Ge ends, before relaxing and in one cell of its face, in Mg₂Ge, Mg₂Ge at 2.2 Å"], "other_endings": [], "bonding": "shortest distance across 1.91 Å (Mg–F, the film's atom first); contacts within 1.17 times their covalent radii and 0.7 Å of both atoms' shortest: Mg–F 11.1 per nm² at 1.91–2.09 Å, Ge–In 3.4 per nm² at 2.59–2.72 Å", "structure": {"cell_A": [[5.083, 5.746, 0.0], [-10.165, 11.492, 0.0], [0.0, 0.0, 53.76]], "symbols": "F F F In In F F F F F F In In F F F F F F In In F F F F F F In In F F F F F F In In F F F F F F In In F F F F F F In In F F F F F F In In F F F F F F In In F F F F F F In In F F F F F F In In F F F F F F In In F F F F F F In In F F F F F F In In F F F F F F In In F F F F F F In In F F F F F F In In F F F F F F In In F F F F F F In In F F F F F F In In F F F Mg Mg Ge Mg Mg Ge Mg Mg Ge Mg Mg Ge Mg Mg Ge Mg Mg Ge Mg Mg Ge Mg Mg Ge Mg Mg Ge Mg Mg Ge Mg Mg Ge Mg Mg Ge Mg Mg Ge Mg Mg Ge Mg Mg Ge Mg Mg Ge Mg Mg Ge Mg Mg Ge Mg Mg Ge Mg Mg Ge Mg Mg Ge Mg Mg Ge Mg Mg Ge Mg Mg Ge Mg Mg Ge Mg Mg Ge Mg Mg Ge Mg Mg Ge Mg Mg Ge Mg Mg Ge Mg Mg Ge Mg Mg Ge Mg Mg Ge Mg Mg Ge Mg Mg Ge Mg Mg Ge Mg Mg Ge Mg Mg Ge Mg Mg Ge Mg Mg Ge", "substrate_atoms": 160, "positions_from_the_learned_potential_A": [[-3.43, 11.21, 6.99], [-0.82, 6.42, 8.25], [-1.53, 9.26, 8.16], [-2.54, 11.05, 8.71], [-5.11, 8.15, 8.96], [-4.16, 9.88, 9.44], [-3.38, 7.16, 9.37], [-0.89, 7.89, 10.81], [-1.83, 10.79, 10.68], [-3.43, 8.71, 12.04], [-4.21, 5.84, 12.04], [-5.08, 7.62, 12.65], [-2.54, 10.49, 12.65], [-1.67, 6.54, 13.24], [-0.87, 9.41, 13.24], [-3.35, 10.18, 14.54], [-4.28, 7.31, 14.54], [-0.87, 10.95, 15.83], [-1.67, 8.08, 15.83], [-2.54, 9.87, 16.43], [-5.08, 7.0, 16.43], [-4.21, 8.79, 17.03], [-3.41, 5.92, 17.03], [-0.81, 6.68, 18.32], [-1.74, 9.56, 18.32], [-3.41, 7.45, 19.61], [-4.21, 10.32, 19.61], [-5.07, 6.36, 20.12], [-2.5, 9.24, 20.18], [-1.61, 11.03, 20.92], [-0.92, 8.12, 20.86], [-3.19, 9.17, 22.17], [-4.31, 6.03, 22.04], [-0.42, 9.63, 23.62], [-1.87, 6.87, 23.4], [-2.5, 8.74, 24.07], [-0.4, 11.86, 23.67], [-4.49, 7.88, 24.1], [-2.34, 11.14, 24.0], [-0.44, 11.91, 25.81], [-8.52, 11.21, 6.99], [-0.82, 12.17, 8.25], [-6.62, 9.26, 8.16], [-7.62, 11.05, 8.71], [-5.11, 13.9, 8.96], [-4.16, 15.62, 9.44], [-3.38, 12.9, 9.37], [-5.97, 7.89, 10.81], [-6.92, 10.79, 10.68], [-3.43, 14.46, 12.04], [-4.21, 11.59, 12.04], [-5.08, 13.37, 12.65], [-7.62, 10.49, 12.65], [-1.67, 12.29, 13.24], [-5.95, 9.41, 13.24], [-8.43, 10.18, 14.54], [-4.28, 13.06, 14.54], [-5.95, 10.95, 15.83], [-6.76, 8.08, 15.83], [-7.62, 9.87, 16.43], [-5.08, 12.74, 16.43], [-4.21, 14.54, 17.03], [-3.41, 11.66, 17.03], [-5.89, 6.68, 18.32], [-6.82, 9.56, 18.32], [-3.41, 13.2, 19.61], [-4.21, 16.07, 19.61], [-5.05, 12.12, 20.21], [-7.63, 9.23, 20.13], [-6.41, 10.79, 21.28], [-6.01, 8.11, 20.9], [-3.23, 15.1, 22.08], [-4.04, 12.26, 22.08], [-4.95, 10.68, 24.04], [-1.83, 13.55, 23.54], [-6.79, 9.95, 23.4], [-3.93, 12.76, 24.1], [-3.61, 15.3, 24.55], [-7.63, 11.77, 23.96], [-6.42, 9.61, 25.64], [1.65, 5.46, 6.99], [-5.9, 12.17, 8.25], [-6.62, 15.01, 8.16], [2.54, 5.3, 8.71], [-0.03, 2.41, 8.96], [0.92, 4.13, 9.44], [-8.46, 12.9, 9.37], [-5.97, 13.64, 10.81], [3.25, 5.04, 10.68], [1.65, 2.97, 12.04], [-9.29, 11.59, 12.04], [0.0, 1.88, 12.65], [2.54, 4.75, 12.65], [-6.76, 12.29, 13.24], [-5.95, 15.16, 13.24], [1.74, 4.44, 14.54], [0.81, 1.56, 14.54], [4.21, 5.2, 15.83], [-6.76, 13.82, 15.83], [2.54, 4.12, 16.43], [0.0, 1.25, 16.43], [0.87, 3.04, 17.03], [-8.49, 11.66, 17.03], [-5.89, 12.43, 18.32], [3.35, 3.81, 18.32], [-8.49, 13.2, 19.61], [0.87, 4.58, 19.61], [-0.04, 0.65, 20.2], [2.53, 3.5, 20.11], [3.41, 5.25, 20.8], [-6.06, 13.81, 20.86], [1.63, 3.15, 21.96], [-9.54, 11.99, 22.2], [3.95, 4.67, 23.38], [-5.81, 13.55, 23.6], [2.63, 3.14, 23.69], [-9.85, 11.63, 24.23], [0.8, 2.29, 24.46], [1.51, 4.71, 24.52], [-7.28, 14.29, 25.79], [-3.43, 5.46, 6.99], [4.27, 6.42, 8.25], [-1.53, 3.51, 8.16], [-2.54, 5.3, 8.71], [-0.03, 8.15, 8.96], [0.92, 9.88, 9.44], [1.71, 7.16, 9.37], [-0.89, 2.15, 10.81], [-1.83, 5.04, 10.68], [1.65, 8.71, 12.04], [0.87, 5.84, 12.04], [0.0, 7.62, 12.65], [-2.54, 4.75, 12.65], [3.41, 6.54, 13.24], [-0.87, 3.67, 13.24], [-3.35, 4.44, 14.54], [0.81, 7.31, 14.54], [-0.87, 5.2, 15.83], [-1.67, 2.33, 15.83], [-2.54, 4.12, 16.43], [0.0, 7.0, 16.43], [0.87, 8.79, 17.03], [1.67, 5.92, 17.03], [-0.81, 0.94, 18.32], [-1.74, 3.81, 18.32], [1.67, 7.45, 19.61], [0.87, 10.32, 19.61], [-0.01, 6.36, 20.21], [-2.54, 3.49, 20.18], [-1.74, 5.29, 20.77], [-0.91, 2.4, 20.85], [1.45, 8.64, 21.92], [0.48, 5.85, 22.23], [-1.65, 3.85, 23.19], [2.96, 7.48, 24.73], [1.61, 8.88, 23.93], [-0.5, 5.35, 24.02], [0.33, 7.25, 24.64], [-3.61, 5.23, 24.59], [1.22, 8.85, 26.13], [-4.24, 8.4, 46.68], [-2.01, 13.4, 46.68], [-6.3, 10.18, 46.77], [-7.86, 9.83, 44.54], [-4.75, 10.54, 44.54], [-3.76, 13.06, 44.6], [-4.08, 8.41, 42.3], [-2.18, 13.41, 42.3], [-6.3, 10.19, 42.3], [-7.89, 9.84, 40.06], [-4.72, 10.54, 40.06], [-3.76, 13.06, 40.06], [-4.08, 8.41, 37.83], [-2.18, 13.41, 37.83], [-6.3, 10.19, 37.83], [-7.89, 9.84, 35.6], [-4.72, 10.54, 35.6], [-3.76, 13.06, 35.6], [-4.08, 8.41, 33.36], [-2.18, 13.41, 33.36], [-6.3, 10.19, 33.36], [-7.9, 9.83, 31.11], [-4.74, 10.48, 31.1], [-3.78, 13.03, 31.14], [-4.15, 8.35, 28.86], [-2.21, 13.4, 28.91], [-6.35, 10.11, 28.92], [-8.11, 9.72, 26.56], [-4.85, 10.34, 26.47], [-3.92, 12.91, 26.76], [-5.51, 12.71, 46.68], [-8.37, 11.96, 46.68], [2.59, 3.0, 46.77], [1.03, 2.65, 44.54], [-6.02, 14.85, 44.54], [0.05, 0.13, 44.6], [-5.35, 12.72, 42.3], [-8.53, 11.97, 42.3], [2.59, 3.01, 42.3], [1.0, 2.66, 40.06], [-5.99, 14.85, 40.06], [0.05, 0.13, 40.06], [-5.35, 12.72, 37.83], [-8.53, 11.97, 37.83], [2.59, 3.01, 37.83], [1.0, 2.66, 35.6], [-5.99, 14.85, 35.6], [0.05, 0.13, 35.6], [-5.35, 12.72, 33.36], [-8.53, 11.97, 33.36], [2.59, 3.01, 33.36], [1.0, 2.68, 31.13], [-5.99, 14.85, 31.12], [0.06, 0.14, 31.14], [-5.45, 12.59, 28.95], [-8.5, 11.97, 28.86], [2.56, 3.01, 29.02], [0.99, 2.78, 26.47], [-5.92, 14.84, 27.0], [0.03, 0.13, 26.82], [3.38, 5.53, 46.68], [0.53, 4.78, 46.68], [1.32, 7.31, 46.77], [-0.24, 6.96, 44.54], [2.88, 7.67, 44.54], [-1.22, 4.44, 44.6], [3.55, 5.53, 42.3], [0.36, 4.79, 42.3], [1.32, 7.32, 42.3], [-0.27, 6.97, 40.06], [2.9, 7.66, 40.06], [-1.22, 4.44, 40.06], [3.55, 5.53, 37.83], [0.36, 4.79, 37.83], [1.32, 7.32, 37.83], [-0.27, 6.97, 35.6], [2.9, 7.66, 35.6], [-1.22, 4.44, 35.6], [3.55, 5.53, 33.36], [0.36, 4.79, 33.36], [1.32, 7.32, 33.36], [-0.22, 6.97, 31.12], [2.93, 7.72, 31.13], [-1.2, 4.48, 31.14], [3.48, 5.58, 28.94], [0.45, 4.87, 28.83], [1.41, 7.4, 28.95], [-0.1, 7.31, 26.59], [3.03, 7.88, 26.62], [-1.02, 4.67, 26.67], [-2.97, 4.1, 46.68], [-0.74, 9.09, 46.68], [-5.03, 5.87, 46.77], [-1.51, 11.27, 44.54], [-3.48, 6.23, 44.54], [-2.49, 8.75, 44.6], [-2.81, 4.1, 42.3], [-0.91, 9.1, 42.3], [-5.03, 5.88, 42.3], [-1.54, 11.28, 40.06], [-3.45, 6.23, 40.06], [-2.49, 8.75, 40.06], [-2.81, 4.1, 37.83], [-0.91, 9.1, 37.83], [-5.03, 5.88, 37.83], [-1.54, 11.28, 35.6], [-3.45, 6.23, 35.6], [-2.49, 8.75, 35.6], [-2.81, 4.1, 33.36], [-0.91, 9.1, 33.36], [-5.03, 5.88, 33.36], [-1.55, 11.26, 31.12], [-3.46, 6.21, 31.12], [-2.5, 8.73, 31.12], [-2.73, 4.2, 28.84], [-0.86, 9.07, 28.94], [-5.04, 5.84, 28.95], [-1.81, 11.19, 26.93], [-3.53, 6.04, 26.44], [-2.55, 8.66, 26.71]], "relaxed_positions_A": [[-3.43, 11.21, 6.99], [-0.82, 6.42, 8.25], [-1.53, 9.26, 8.16], [-2.54, 11.05, 8.71], [-5.11, 8.15, 8.96], [-4.16, 9.88, 9.44], [-3.38, 7.16, 9.37], [-0.89, 7.89, 10.81], [-1.83, 10.79, 10.68], [-3.43, 8.71, 12.04], [-4.21, 5.84, 12.04], [-5.08, 7.62, 12.65], [-2.54, 10.49, 12.65], [-1.67, 6.54, 13.24], [-0.87, 9.41, 13.24], [-3.35, 10.18, 14.54], [-4.28, 7.31, 14.54], [-0.87, 10.95, 15.83], [-1.67, 8.08, 15.83], [-2.54, 9.87, 16.43], [-5.08, 7.0, 16.43], [-4.21, 8.79, 17.03], [-3.41, 5.92, 17.03], [-0.81, 6.68, 18.32], [-1.74, 9.56, 18.32], [-3.41, 7.45, 19.61], [-4.21, 10.32, 19.61], [-5.06, 6.36, 20.15], [-2.53, 9.25, 20.22], [-1.65, 11.06, 20.82], [-0.88, 8.16, 20.77], [-3.12, 9.13, 22.18], [-4.36, 5.99, 22.05], [-0.38, 9.64, 23.6], [-1.84, 6.87, 23.35], [-2.5, 8.7, 24.15], [-0.41, 11.85, 23.75], [-4.52, 7.89, 24.08], [-2.34, 11.08, 24.04], [-0.42, 11.91, 25.87], [-8.52, 11.21, 6.99], [-0.82, 12.17, 8.25], [-6.62, 9.26, 8.16], [-7.62, 11.05, 8.71], [-5.11, 13.9, 8.96], [-4.16, 15.62, 9.44], [-3.38, 12.9, 9.37], [-5.97, 7.89, 10.81], [-6.92, 10.79, 10.68], [-3.43, 14.46, 12.04], [-4.21, 11.59, 12.04], [-5.08, 13.37, 12.65], [-7.62, 10.49, 12.65], [-1.67, 12.29, 13.24], [-5.95, 9.41, 13.24], [-8.43, 10.18, 14.54], [-4.28, 13.06, 14.54], [-5.95, 10.95, 15.83], [-6.76, 8.08, 15.83], [-7.62, 9.87, 16.43], [-5.08, 12.74, 16.43], [-4.21, 14.54, 17.03], [-3.41, 11.66, 17.03], [-5.89, 6.68, 18.32], [-6.82, 9.56, 18.32], [-3.41, 13.2, 19.61], [-4.21, 16.07, 19.61], [-5.04, 12.13, 20.26], [-7.63, 9.23, 20.17], [-6.52, 10.88, 21.08], [-5.98, 8.13, 20.86], [-3.24, 15.15, 22.11], [-3.98, 12.33, 22.05], [-5.0, 10.65, 23.75], [-1.87, 13.5, 23.54], [-6.87, 9.89, 23.54], [-4.02, 12.63, 24.17], [-3.59, 15.27, 24.67], [-7.7, 11.76, 23.94], [-6.35, 9.76, 25.69], [1.65, 5.46, 6.99], [-5.9, 12.17, 8.25], [-6.62, 15.01, 8.16], [2.54, 5.3, 8.71], [-0.03, 2.41, 8.96], [0.92, 4.13, 9.44], [-8.46, 12.9, 9.37], [-5.97, 13.64, 10.81], [3.25, 5.04, 10.68], [1.65, 2.97, 12.04], [-9.29, 11.59, 12.04], [0.0, 1.88, 12.65], [2.54, 4.75, 12.65], [-6.76, 12.29, 13.24], [-5.95, 15.16, 13.24], [1.74, 4.44, 14.54], [0.81, 1.56, 14.54], [4.21, 5.2, 15.83], [-6.76, 13.82, 15.83], [2.54, 4.12, 16.43], [0.0, 1.25, 16.43], [0.87, 3.04, 17.03], [-8.49, 11.66, 17.03], [-5.89, 12.43, 18.32], [3.35, 3.81, 18.32], [-8.49, 13.2, 19.61], [0.87, 4.58, 19.61], [-0.02, 0.64, 20.24], [2.53, 3.51, 20.15], [3.36, 5.31, 20.73], [-6.0, 13.89, 20.78], [1.67, 3.13, 21.98], [-9.6, 12.05, 22.22], [3.98, 4.64, 23.29], [-5.84, 13.51, 23.53], [2.64, 3.15, 23.75], [-9.92, 11.65, 24.29], [0.8, 2.33, 24.49], [1.56, 4.76, 24.52], [-7.27, 14.26, 25.82], [-3.43, 5.46, 6.99], [4.27, 6.42, 8.25], [-1.53, 3.51, 8.16], [-2.54, 5.3, 8.71], [-0.03, 8.15, 8.96], [0.92, 9.88, 9.44], [1.71, 7.16, 9.37], [-0.89, 2.15, 10.81], [-1.83, 5.04, 10.68], [1.65, 8.71, 12.04], [0.87, 5.84, 12.04], [0.0, 7.62, 12.65], [-2.54, 4.75, 12.65], [3.41, 6.54, 13.24], [-0.87, 3.67, 13.24], [-3.35, 4.44, 14.54], [0.81, 7.31, 14.54], [-0.87, 5.2, 15.83], [-1.67, 2.33, 15.83], [-2.54, 4.12, 16.43], [0.0, 7.0, 16.43], [0.87, 8.79, 17.03], [1.67, 5.92, 17.03], [-0.81, 0.94, 18.32], [-1.74, 3.81, 18.32], [1.67, 7.45, 19.61], [0.87, 10.32, 19.61], [0.0, 6.36, 20.27], [-2.56, 3.49, 20.24], [-1.78, 5.34, 20.66], [-0.87, 2.45, 20.77], [1.45, 8.52, 21.93], [0.43, 5.77, 22.23], [-1.73, 3.93, 23.06], [3.01, 7.49, 24.71], [1.62, 8.88, 23.96], [-0.54, 5.31, 24.11], [0.33, 7.25, 24.64], [-3.6, 5.26, 24.62], [1.24, 8.82, 26.14], [-4.25, 8.38, 46.76], [-2.02, 13.38, 46.76], [-6.31, 10.16, 46.85], [-7.87, 9.81, 44.62], [-4.75, 10.52, 44.62], [-3.77, 13.04, 44.67], [-4.08, 8.38, 42.37], [-2.18, 13.39, 42.37], [-6.31, 10.17, 42.37], [-7.9, 9.82, 40.14], [-4.72, 10.51, 40.14], [-3.77, 13.04, 40.14], [-4.08, 8.38, 37.91], [-2.18, 13.39, 37.91], [-6.31, 10.17, 37.91], [-7.9, 9.82, 35.67], [-4.72, 10.51, 35.67], [-3.77, 13.04, 35.67], [-4.08, 8.38, 33.44], [-2.18, 13.39, 33.44], [-6.31, 10.17, 33.44], [-7.92, 9.82, 31.21], [-4.73, 10.46, 31.2], [-3.79, 13.01, 31.18], [-4.15, 8.3, 28.98], [-2.17, 13.37, 29.01], [-6.37, 10.1, 29.0], [-8.07, 9.7, 26.62], [-4.82, 10.31, 26.76], [-3.92, 12.87, 26.82], [-5.52, 12.69, 46.76], [-8.37, 11.94, 46.76], [2.59, 2.98, 46.85], [1.02, 2.63, 44.62], [-6.02, 14.82, 44.62], [0.05, 0.11, 44.67], [-5.35, 12.69, 42.37], [-8.54, 11.95, 42.37], [2.59, 2.98, 42.37], [1.0, 2.64, 40.14], [-6.0, 14.82, 40.14], [0.05, 0.11, 40.14], [-5.35, 12.69, 37.91], [-8.54, 11.95, 37.91], [2.59, 2.98, 37.91], [1.0, 2.64, 35.67], [-6.0, 14.82, 35.67], [0.05, 0.11, 35.67], [-5.35, 12.69, 33.44], [-8.54, 11.95, 33.44], [2.59, 2.98, 33.44], [0.99, 2.66, 31.2], [-6.0, 14.84, 31.2], [0.05, 0.12, 31.18], [-5.48, 12.59, 29.05], [-8.5, 11.96, 28.93], [2.55, 3.0, 29.06], [1.0, 2.74, 26.51], [-5.91, 14.8, 27.05], [0.02, 0.11, 26.87], [3.38, 5.51, 46.76], [0.52, 4.76, 46.76], [1.32, 7.29, 46.85], [-0.25, 6.94, 44.62], [2.87, 7.64, 44.62], [-1.23, 4.42, 44.67], [3.54, 5.51, 42.37], [0.36, 4.77, 42.37], [1.32, 7.29, 42.37], [-0.27, 6.95, 40.14], [2.9, 7.64, 40.14], [-1.23, 4.42, 40.14], [3.54, 5.51, 37.91], [0.36, 4.77, 37.91], [1.32, 7.29, 37.91], [-0.27, 6.95, 35.67], [2.9, 7.64, 35.67], [-1.23, 4.42, 35.67], [3.54, 5.51, 33.44], [0.36, 4.77, 33.44], [1.32, 7.29, 33.44], [-0.22, 6.95, 31.2], [2.92, 7.69, 31.2], [-1.2, 4.46, 31.16], [3.45, 5.57, 29.0], [0.45, 4.86, 28.88], [1.4, 7.38, 28.98], [-0.1, 7.31, 26.6], [3.02, 7.84, 26.63], [-1.03, 4.65, 26.7], [-2.98, 4.07, 46.76], [-0.75, 9.07, 46.76], [-5.04, 5.85, 46.85], [-1.52, 11.25, 44.62], [-3.48, 6.21, 44.62], [-2.5, 8.73, 44.67], [-2.81, 4.07, 42.37], [-0.91, 9.08, 42.37], [-5.04, 5.86, 42.37], [-1.54, 11.25, 40.14], [-3.45, 6.2, 40.14], [-2.5, 8.73, 40.14], [-2.81, 4.07, 37.91], [-0.91, 9.08, 37.91], [-5.04, 5.86, 37.91], [-1.54, 11.25, 35.67], [-3.45, 6.2, 35.67], [-2.5, 8.73, 35.67], [-2.81, 4.07, 33.44], [-0.91, 9.08, 33.44], [-5.04, 5.86, 33.44], [-1.54, 11.23, 31.21], [-3.45, 6.17, 31.22], [-2.5, 8.7, 31.17], [-2.76, 4.18, 28.91], [-0.83, 9.04, 29.02], [-5.04, 5.81, 29.02], [-1.79, 11.18, 26.98], [-3.53, 6.03, 26.49], [-2.55, 8.63, 26.78]], "largest_force_eV_per_A": 0.068}, "notes_on_the_results": {"warnings": ["The slab of InF₃ carries a field, by which its levels are put 0.12 eV lower at the interface than in its middle. The values are less sure for that.", "InF₃'s bare levels, and so the dipole, are those of its partly filled plane, and may be far from a real surface's. So may the line-up, where the crystals hardly bond.", "In r²SCAN's narrower gaps the two crystals' bands overlap, so charge that passes between them may make the offsets too small.", "The joined cell has rearranged, moving an atom of F in InF₃ by 3.8 Å, and another search could end elsewhere.", "The crystals have begun to react or mix, and the values include that. These atoms have lost at least half of their shortest bonds to their own crystal, and are bonded to the other: 1 F of InF₃ (from In to Mg).", "Alone, the slab of InF₃ has rearranged, moving an atom of F by 2.1 Å. Its bare levels are that slab's, and the work is measured against it.", "The calculated cell of InF₃ differs in shape from its measured one by over 5%, so the fit and the strains may not be the real crystal's."]}, "run_times": ["structure search with the learned potential PET-MAD and D3 (280 atoms): 1,007 s on 16 vCPUs (Intel Xeon).", "r²SCAN+rVV10 potentials and edges of a bulk crystal in our DFT code, 2 runs (3 to 8 atoms): 4 to 10 s each on 16 vCPUs (AMD EPYC).", "HSE06 band edges of a bulk crystal in our DFT code, 2 runs (3 to 8 atoms): 8 to 9 s each on 16 vCPUs (AMD EPYC, Intel Xeon).", "r²SCAN+rVV10 relaxation of a slab in our DFT code, 3 runs (120 to 280 atoms): 62 to 1,528 s each on 16 vCPUs (AMD EPYC).", "r²SCAN+rVV10 single point of a slab in our DFT code (280 atoms): 326 s on 60 vCPUs (AMD EPYC).", "r²SCAN+rVV10 single point of a slab in our DFT code, 2 runs (120 to 160 atoms): 79 to 122 s each on 16 vCPUs (AMD EPYC)."]}